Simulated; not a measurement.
{"formula": "Cd2GeSiAs4", "space_group": "I-4", "property": "point defect", "of": {"defect": "Ge vacancy"}, "method": {"name": "r²SCAN+rVV10 supercell at one k-point, searched from several starting structures in PBEsol, corrected for its size, and set against HSE06's band edges", "program": "VASP 6.6.1, with our DFT code for the band edges and the permittivity, and pydefect 0.10.1 for the correction", "known_error": "This sort of defect wasn't checked systematically, but donors' levels deeper than 0.1 eV were 0.4 eV from measured ones on average, and anion vacancies' 0.6 eV; formation energies were 0.5 eV off for Schottky and Frenkel pairs, nearly all in halides, and a like calculation of neutral oxygen vacancies was 0.8 eV off."}, "notes": ["Charges from +2 to −4 were calculated, in a supercell of 48 atoms whose images lie 10.9 Å apart. There, at one mean-value k-point, away from Γ, VASP relaxed 44 defect structures with PBEsol, and then, with r²SCAN+rVV10, the best at each charge that the defect held. A relaxation stops, often at its first step in the second functional, once it is predicted to gain under 4 meV more in the first or 8 meV in the second, and that gain is counted. One that runs out of steps may have up to 50 meV left. The size correction (after Kumagai and Oba) uses a static permittivity of 14.9 to 15.0 by axis."], "caution": "Some of these results are doubtful; see the notes after them.", "values": {"host_band_gap_eV": 1.01, "stable_charges": [2, 0, -3], "further_charges_may_be_stable": true, "transition_levels": [{"charges": "+2/0", "above_valence_band_eV": 0.13, "below_conduction_band_eV": 0.88}, {"charges": "0/-3", "above_valence_band_eV": 0.92, "below_conduction_band_eV": 0.09}], "formation_energy_with_fermi_level_at_valence_band_top_eV": {"+2": 1.62, "+1": 1.82, "0": 1.88, "-1": 2.93, "-2": 3.84, "-3": 4.64, "-4": 5.74}, "formation_energy_with_fermi_level_in_mid_gap_eV": 1.88, "growth_for_these_energies": {"favours_the_defect": "most", "chemical_potentials_from_elements_at_0_K_eV": {"Ge": -0.12}, "in_equilibrium_with": ["solid CdSiAs₂ from the Materials Project", "solid Cd₂GeAs₄ from the Materials Project"]}, "opposite_growth": {"chemical_potentials_from_elements_at_0_K_eV": {"Ge": 0.0}, "in_equilibrium_with": ["elemental Ge"], "adds_to_formation_energy_eV": 0.12}, "unpaired_electrons": {"+2": 0, "0": 0, "-3": 1}, "capture_of_a_carrier": {"charge_before": -3, "captures": "hole", "zero_phonon_line_eV": 0.8, "relaxation_energy_eV": 0.11, "mean_phonon_energy_meV": 16, "huang_rhys_factor": 6.5, "classical_barrier_to_nonradiative_capture_eV": 1.13, "emission_peak_if_radiative_eV": 0.69, "emission_width_at_300_K_eV": 0.18}}, "structure": {"cell": {"a": 5.927, "c": 11.061}, "sites": [["Cd", "2a", 0, 0, 0], ["Cd", "2c", 0, 0.5, 0.25], ["Ge", "2b", 0, 0, 0.5], ["Si", "2d", 0, 0.5, 0.75], ["As", "8g", 0.2158, 0.2557, 0.6278]], "relaxed_in": "r²SCAN+rVV10", "starting_structure": "a calculated one from the Open Quantum Materials Database"}, "ground_state": {"method": "r²SCAN+rVV10", "program": "our DFT code", "energy_above_hull_meV_per_atom": 0, "magnetic_order": "none"}, "notes_on_the_results": {"notes": ["Aligned by the mean electrostatic potential, HSE06's valence-band top lies 0.16 eV below r²SCAN+rVV10's, and its conduction-band bottom 0.20 eV above r²SCAN+rVV10's, whose gap is 0.65 eV with the supercell's settings. Unless it is said below, a deep level stays put while those edges move, so its depth changes by that edge's shift.", "The level (+2/0) takes more than one electron at once, but there the charge +1 lies 0.06 eV higher, so near that a negative U isn't shown. The level (0/−3) takes more than one electron at once (negative U), and there the charge −1 lies 0.13 eV higher and −2 lies 0.12 eV higher.", "At a charge of −3, with one unpaired electron and 43% of the atoms' spin on two As, its 4 nearest As (at first 2.44 Å away) move about 0.35 Å inwards. At a charge of 0, one As atom nearby moves 2.3 Å, into the empty site, and then has 3 As at 2.45 to 2.50 Å. At a charge of +2, one As atom nearby moves 2.1 Å, into the empty site, and then has 3 As at 2.47 Å.", "At a charge of −3 the defect can capture a hole from the valence-band top, which frees 0.80 eV. The atoms then move, by 3.5 amu^½ Å in mass-weighted distance, and give 0.11 eV to phonons, so the emission peaks at 0.69 eV. By the forces that set off that motion, the phonons' mean energy is 16 meV, and so the Huang–Rhys factor is 6.5. That makes the band 0.10 eV wide at half its height in the cold, and 0.18 eV at 300 K. The two states' parabolas cross 1.1 eV up, which is the classical barrier to capture without light. Any error in HSE06's gap passes into these energies. This capture is at the level (−2/−3), 0.80 eV above the valence-band top and 0.21 eV below the conduction-band bottom. That isn't among the levels above, since the state at a charge of −2 misses being stable by 0.12 eV where it comes nearest. In that state, with two unpaired electrons and 57% of the atoms' spin on four As, its 4 nearest As (at first 2.44 Å away) move by 0.2 to 0.4 Å inwards. Stiff modes rule the phonons' mean energy, so the Huang–Rhys factor is a lower bound. In our tests in GaN, this method's emission peaks were 0.15 to 0.9 eV too low.", "At a charge of −2 or above, the vacancy's holes can bond the anions around it in many ways. So further starting structures brought those anions together, or moved one towards the empty site. The most promising new structures, if any, were also relaxed in r²SCAN+rVV10, and count where it finds them clearly lower. A still lower one isn't ruled out. That near the valence-band top, and at so high a charge, (+2/0) may not lie in the gap at all, given the error of the correction for the cell's size. That near the conduction-band bottom, and at so high a charge, (0/−3) may not lie in the gap at all, given the error of the correction for the cell's size.", "The closed shell at a charge of −4 didn't come out stable, but may be, since in r²SCAN the size correction and the valence-band top's move to HSE06's come to over two thirds of its level's height.", "At a charge of −4, where it isn't stable, the last carriers may be the band's own, which only so small a cell holds near the defect. The size correction reaches 2.4 eV, so the energy at a charge of −3 and −4 is less sure. The level (+2/0) lies inside r²SCAN's own valence band, and would leave the gap if it moved with that edge to HSE06's. The level (0/−3) lies inside r²SCAN's own conduction band, and would leave the gap if it moved with that edge to HSE06's. Each charge's spin was chosen at a k-point that splits degenerate levels, and in PBEsol unless another came close there, so a higher one may be the true one. At a charge of 0 and +2 it has in effect become As on Ge's site beside a vacancy of As. No barrier to that change was calculated, so a plain vacancy may persist, with other levels. Only the nearest neighbours are listed, so longer bonds may be left out.", "The remaining notes are on the crystal's structure and ground state.", "At its size, the gap in r²SCAN+rVV10 is typically 20 to 40% too narrow, by our tests, and can be under half the real one."]}, "run_times": {"this_property": ["Our DFT code, r²SCAN single point, 2 runs (8 atoms): 8 s (4×4×4 k-mesh) and 16 s (200 k-points) on 4 vCPUs (AMD EPYC).", "Our DFT code, r²SCAN single point with band energies, 3 runs (8 atoms): from 13 s (128 k-points, bands at 3 k-points) to 30 s (128 k-points, bands at 97 k-points) on 4 vCPUs (AMD EPYC), summing to 56 s.", "Our DFT code, HSE06 single point with band energies (8 atoms, 75 k-points, bands at 2 k-points): 71 s on 16 vCPUs (AMD EPYC).", "Our DFT code, r²SCAN DFPT Γ-point phonons, permittivity and Born charges with their ground state (8 atoms, 200 k-points, further k-points of its own for the field's response): 2.4 min on 16 vCPUs (AMD EPYC).", "pydefect, finite-size charge corrections, 42 runs: 2 to 4 s each on 4 vCPUs, summing to 1.8 min.", "Its runs, timed or not, include those on the perfect crystal, and any on an element, but not those behind its hull of competing phases."]}}